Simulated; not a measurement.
{"formula": "Y8CoZn2", "space_group": "C2/m", "property": "magnetic ground state among collinear orders", "method": {"name": "r²SCAN", "program": "dft", "known_error": "On metals of V to Ni other than oxides and halides in our tests, it told rightly whether a magnet has a net moment or is an antiferromagnet in 82 of 96, made strong magnets' net moments 14% too large on average, and gave moments to 13 of 22 that have no magnetic order. Its competing phases and elements may have used any of our builds. Put on one zero, their energies agreed within 0.13 meV per atom in nine of ten, but about one magnetic run in fifty ended in another state."}, "notes": ["The moments are spins alone, and a site's is that within a sphere whose radius is about 0.4 of its atom's shortest bond.", "A label such as Y1 counts that element's sites, in the structure's order.", "r²SCAN puts the magnetic metals Cr, Fe and Co too low in energy beside many of their compounds, so one that has been made can seem unstable, most of all where that element is among its competing phases.", "Plain r²SCAN's moments in the antiferromagnetic metals that we tested were about right where the measured ones are large, but 1 to 2 μB too high where those are about 2 μB or less. Plain r²SCAN also gives moments, small or large, to many metals that have no magnetic order."], "caution": "Some of these results are doubtful; see the notes after them.", "structure": {"cell": {"a": 17.688, "b": 5.159, "c": 6.756, "beta": 107.89}, "sites": [["Y", "4i", 0.0895, 0, 0.4408], ["Y", "4i", 0.1625, 0, 0.9721], ["Y", "4i", 0.3014, 0, 0.6825], ["Y", "4i", 0.4724, 0, 0.2082], ["Co", "2a", 0, 0, 0], ["Zn", "4i", 0.317, 0, 0.2771]], "relaxed_in": "r²SCAN", "starting_structure": "a calculated one from the Alexandria database"}, "values": {"magnetic_order": "antiferromagnetic", "kind_of_order_is_decided_in_this_method": true, "net_moment_μB_per_formula_unit": 0.0, "site_moments_μB": {"Y1": [0.09, -0.09], "Y2": [0.05, -0.05], "Co": [1.59, -1.59]}, "list_of_orders": [{"order": "the ground state's order (spins opposed in none of the Co–Co pairs at 5.16 Å, none at 6.76 Å and all at 9.21 Å)", "energy_meV_per_magnetic_atom": -18.3}, {"order": "parallel spins", "energy_meV_per_magnetic_atom": 0}, {"order": "spins opposed in none of the Co–Co pairs at 5.16 Å, all at 6.76 Å and none at 9.21 Å", "energy_meV_per_magnetic_atom": 22}, {"order": "spins opposed in all of the Co–Co pairs at 5.16 Å, none at 6.76 Å and half at 9.21 Å", "energy_meV_per_magnetic_atom": 37}]}, "ground_state": {"method": "r²SCAN", "program": "dft", "energy_above_hull_meV_per_atom": 36}, "notes_on_the_results": {"notes": ["By their coarse meshes of k-points, the list's energies can be several meV off.", "Spins are parallel out to 8.50 Å, and opposed in all of the Co–Co pairs at 9.21 Å and in all at 9.68 Å. The spins form alternating (100) layers, 8.4 Å apart.", "This is the lowest state found from seven collinear starts. The list's distances and energies, per Co, are from rougher runs with fewer k-points, on the structure relaxed from parallel spins. With the full k-points, and relaxed only where that promised a gain, this state lies 15.7 meV per Co below parallel spins. Relaxing this order promised next to no gain, so its structure is the one to which the parallel start relaxed. The list leaves out further states, from +42 up."]}}